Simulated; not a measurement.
{"formula": "K2NaRhBr6", "space_group": "P2_1/c", "property": "Bader charges", "method": {"name": "r²SCAN+rVV10, with Bader's analysis of the density", "program": "our DFT code", "known_error": "In our tests on over 100 crystals, our DFT code's and VASP's mean charges of an element differed by 0.01 e in the median, and by about 0.3 e at most, in perchlorates, where our DFT code's match a calculation with all the electrons."}, "notes": ["A Bader charge is not an oxidation state: in a salt it's usually smaller, and in an alloy it also counts how the atoms share the space.", "Our own script averages the atoms' charges, and gives any maximum of the density on a bond between two like atoms of a non-metal or metalloid to those atoms.", "The remaining notes are on the crystal's structure and ground state.", "In our tests on compounds of Rh, Ir, Pd, Pt or Au with oxygen or a halogen, the gap in r²SCAN+rVV10 was typically 30 to 50% narrower than HSE06's, which may itself be too wide."], "values": {"mean_charges_e": {"K": 0.85, "Na": 0.87, "Rh": 0.77, "Br": -0.56}, "mean_basin_volumes_Å3": {"K": 21.4, "Na": 9.3, "Rh": 14.6, "Br": 36.4}}, "structure": {"cell": {"a": 7.248, "b": 7.514, "c": 12.759, "beta": 124.78}, "sites": [["K", "4e", 0.2771, 0.0765, 0.7519], ["Na", "2a", 0, 0, 0], ["Rh", "2d", 0.5, 0, 0.5], ["Br", "4e", 0.1853, 0.0024, 0.2684], ["Br", "4e", 0.2573, 0.6785, 0.0426], ["Br", "4e", 0.3614, 0.217, 0.0362]], "relaxed_in": "r²SCAN+rVV10", "starting_structure": "a calculated one from the Alexandria database"}, "ground_state": {"method": "r²SCAN+rVV10", "program": "our DFT code", "energy_above_hull_meV_per_atom": 24, "magnetic_order": "none"}, "run_times": {"this_property": ["Our DFT code, r²SCAN+rVV10 single point with Bader charges (20 atoms, 72 k-points): 8 s on 16 vCPUs (AMD EPYC)."]}}